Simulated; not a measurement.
{"material": "amorphous Y₀.₈Si₀.₂O₁.₁₆N₀.₂₉ on 4H-SiC", "family": "amorphous insulators on GaN and silicon carbide", "design": {"channel": "4H-SiC", "host": "Y", "guest": "Si", "share": 0.2, "nitrogen": 0.2}, "what": "one periodic stack of amorphous Y₀.₈Si₀.₂O₁.₁₆N₀.₂₉ and 4H-SiC(0001), with two interfaces", "formula": "Y32C120H24N14O55Si128", "method": "Quenched from the melt with the learned potential PET-MAD, and partly relaxed in r²SCAN with the channel's inner planes held. The barriers use this stack's line-up, HSE06 edges for the channel, and dielectric-dependent PBE0 edges for the vibrating glass. The channel is two mirrored halves, whose backs are capped with hydrogen and face each other across a gap.", "check_against_measurements": {"summary": "Barriers for holes were compared with 18 photoemission values from three groups, mostly of simple oxides on GaN. A change of insulator within one group's values was 0.63 eV off, against 1.03 eV for predicting no change, but among the metal oxides alone it was hardly better than predicting no change. Barriers for electrons failed the same check (1.6 eV off, no better than no change), and oxynitrides, the interface's own dipole and the other properties are unchecked.", "properties": {"barrier for holes": {"bar": "missed, with an error in a change of 0.63 eV, where 0.5 was allowed and predicting no change gives 1.03", "least_change_taken_as_resolved": "0.65 eV"}}, "failed": {"barrier for electrons": "an error in a change of 1.63 eV, against a bar of 0.50 and 1.60 for predicting no change"}}, "known_limit": "Against 12 measured cases on GaN and SiC, ten of this method's conduction edges were within about 0.8 eV, as often high as low. MgO's was about 3 eV too low, and that of an oxide of Al and Ti 1.5 eV too high. So a change in the barrier for electrons between insulators was no better than predicting none.", "caveats": ["By our own rule, a cell is partly crystallised if its cations' strongest Bragg peak is over half a perfect crystal's. Glassy ones have 0.15 to 0.4 of it, and some lie between.", "The hybrid's gaps of these glasses can miss those of real films by about 2 eV either way. Silica's is 9.9 eV against a measured 8.9 (Afanas'ev and Stesmans, 2000), and MgO's barriers on GaN are 2.3 eV for holes and 0.1 for electrons, against a measured 1.2 and 2.8 (Supardan and colleagues, 2019)."], "quench_ps": 13.8, "partly_crystallised": false, "strongest_bragg_peak_of_the_cations": 0.22, "barriers_ev": {"electrons": -0.069, "holes": 1.5}, "r2scan_gap_at_one_k_point_ev": 0.754, "largest_force_left_ev_angstrom": 0.079, "structure_from_learned_potential": {"lattice_angstrom": [[9.228, 5.328, 0.0], [-9.228, 5.328, 0.0], [0.0, 0.0, 45.994]], "sites_fractional": [["Si", 0.0017, 0.5022, 0.5955], ["Si", 0.1697, 0.8359, 0.5958], ["Si", 0.0046, 0.0036, 0.5979], ["Si", 0.1683, 0.3336, 0.5952], ["Si", 0.3453, 0.6629, 0.5959], ["Si", 0.3385, 0.1784, 0.5962], ["Si", 0.5217, 0.5052, 0.5995], ["Si", 0.6715, 0.8388, 0.5984], ["Si", 0.4977, 0.9955, 0.5979], ["Si", 0.6647, 0.3219, 0.5958], ["Si", 0.8374, 0.6703, 0.5942], ["Si", 0.8335, 0.1642, 0.5955], ["C", 0.1725, 0.6673, 0.5831], ["C", 0.3354, 0.0046, 0.5832], ["C", 0.1685, 0.1684, 0.5817], ["C", 0.3424, 0.4966, 0.5828], ["C", 0.5027, 0.8335, 0.5823], ["C", 0.5074, 0.336, 0.5819], ["C", 0.6726, 0.6729, 0.5822], ["C", 0.8381, 0.0016, 0.5822], ["C", 0.6656, 0.1596, 0.5817], ["C", 0.8329, 0.4974, 0.5825], ["C", 0.0051, 0.836, 0.5818], ["C", 0.0006, 0.3351, 0.5821], ["Si", 0.168, 0.6668, 0.5416], ["Si", 0.3339, 0.0011, 0.5419], ["Si", 0.1667, 0.1667, 0.5413], ["Si", 0.336, 0.4993, 0.5418], ["Si", 0.5008, 0.8337, 0.5417], ["Si", 0.501, 0.3342, 0.5415], ["Si", 0.6672, 0.6677, 0.5416], ["Si", 0.8339, 0.9999, 0.5417], ["Si", 0.6658, 0.1647, 0.5413], ["Si", 0.8328, 0.4999, 0.5412], ["Si", 0.0003, 0.8339, 0.5412], ["Si", 0.9999, 0.3335, 0.5412], ["C", 0.1667, 0.5, 0.5275], ["C", 0.3333, 0.8333, 0.5275], ["C", 0.1667, 1.0, 0.5275], ["C", 0.3333, 0.3333, 0.5275], ["C", 0.5, 0.6667, 0.5275], ["C", 0.5, 0.1667, 0.5275], ["C", 0.6667, 0.5, 0.5275], ["C", 0.8333, 0.8333, 0.5275], ["C", 0.6667, 1.0, 0.5275], ["C", 0.8333, 0.3333, 0.5275], ["C", 0.0, 0.6667, 0.5275], ["C", 0.0, 0.1667, 0.5275], ["Si", 0.1667, 0.5, 0.4863], ["Si", 0.3333, 0.8333, 0.4863], ["Si", 0.1667, 1.0, 0.4863], ["Si", 0.3333, 0.3333, 0.4863], ["Si", 0.5, 0.6667, 0.4863], ["Si", 0.5, 0.1667, 0.4863], ["Si", 0.6667, 0.5, 0.4863], ["Si", 0.8333, 0.8333, 0.4863], ["Si", 0.6667, 1.0, 0.4863], ["Si", 0.8333, 0.3333, 0.4863], ["Si", 0.0, 0.6667, 0.4863], ["Si", 0.0, 0.1667, 0.4863], ["C", 0.1667, 0.6667, 0.4726], ["C", 0.3333, 0.0, 0.4726], ["C", 0.1667, 0.1667, 0.4726], ["C", 0.3333, 0.5, 0.4726], ["C", 0.5, 0.8333, 0.4726], ["C", 0.5, 0.3333, 0.4726], ["C", 0.6667, 0.6667, 0.4726], ["C", 0.8333, 0.0, 0.4726], ["C", 0.6667, 0.1667, 0.4726], ["C", 0.8333, 0.5, 0.4726], ["C", 0.0, 0.8333, 0.4726], ["C", 0.0, 0.3333, 0.4726], ["Si", 0.1667, 0.6667, 0.4316], ["Si", 0.3333, 0.0, 0.4316], ["Si", 0.1667, 0.1667, 0.4316], ["Si", 0.3333, 0.5, 0.4316], ["Si", 0.5, 0.8333, 0.4316], ["Si", 0.5, 0.3333, 0.4316], ["Si", 0.6667, 0.6667, 0.4316], ["Si", 0.8333, 0.0, 0.4316], ["Si", 0.6667, 0.1667, 0.4316], ["Si", 0.8333, 0.5, 0.4316], ["Si", 0.0, 0.8333, 0.4316], ["Si", 0.0, 0.3333, 0.4316], ["C", 1.0, 0.5, 0.418], ["C", 0.1667, 0.8333, 0.418], ["C", 0.0, 0.0, 0.418], ["C", 0.1667, 0.3333, 0.418], ["C", 0.3333, 0.6667, 0.418], ["C", 0.3333, 0.1667, 0.418], ["C", 0.5, 0.5, 0.418], ["C", 0.6667, 0.8333, 0.418], ["C", 0.5, 1.0, 0.418], ["C", 0.6667, 0.3333, 0.418], ["C", 0.8333, 0.6667, 0.418], ["C", 0.8333, 0.1667, 0.418], ["Si", 1.0, 0.5, 0.3769], ["Si", 0.1667, 0.8333, 0.3769], ["Si", 0.0, 0.0, 0.3769], ["Si", 0.1667, 0.3333, 0.3769], ["Si", 0.3333, 0.6667, 0.3769], ["Si", 0.3333, 0.1667, 0.3769], ["Si", 0.5, 0.5, 0.3769], ["Si", 0.6667, 0.8333, 0.3769], ["Si", 0.5, 1.0, 0.3769], ["Si", 0.6667, 0.3333, 0.3769], ["Si", 0.8333, 0.6667, 0.3769], ["Si", 0.8333, 0.1667, 0.3769], ["C", 0.1667, 0.6667, 0.3631], ["C", 0.3333, 0.0, 0.3631], ["C", 0.1667, 0.1667, 0.3631], ["C", 0.3333, 0.5, 0.3631], ["C", 0.5, 0.8333, 0.3631], ["C", 0.5, 0.3333, 0.3631], ["C", 0.6667, 0.6667, 0.3631], ["C", 0.8333, 0.0, 0.3631], ["C", 0.6667, 0.1667, 0.3631], ["C", 0.8333, 0.5, 0.3631], ["C", 0.0, 0.8333, 0.3631], ["C", 0.0, 0.3333, 0.3631], ["H", 0.1667, 0.6667, 0.3399], ["H", 0.3333, 0.0, 0.3399], ["H", 0.1667, 0.1667, 0.3399], ["H", 0.3333, 0.5, 0.3399], ["H", 0.5, 0.8333, 0.3399], ["H", 0.5, 0.3333, 0.3399], ["H", 0.6667, 0.6667, 0.3399], ["H", 0.8333, 0.0, 0.3399], ["H", 0.6667, 0.1667, 0.3399], ["H", 0.8333, 0.5, 0.3399], ["H", 0.0, 0.8333, 0.3399], ["H", 0.0, 0.3333, 0.3399], ["Si", 0.0016, 0.5079, 0.0006], ["Si", 0.1691, 0.8391, 0.9994], ["Si", 0.9897, 0.9989, 0.9995], ["Si", 0.1575, 0.3311, 0.0003], ["Si", 0.3312, 0.6678, 0.0027], ["Si", 0.3292, 0.1708, 0.0005], ["Si", 0.4941, 0.5023, 0.9971], ["Si", 0.6607, 0.8307, 0.0031], ["Si", 0.4972, 0.0026, 0.999], ["Si", 0.6666, 0.3354, 0.9976], ["Si", 0.828, 0.6658, 0.9992], ["Si", 0.8237, 0.1617, 0.001], ["C", 0.1672, 0.6723, 0.0143], ["C", 0.332, 0.004, 0.0135], ["C", 0.1596, 0.1655, 0.0136], ["C", 0.3284, 0.4978, 0.0135], ["C", 0.4966, 0.8358, 0.0148], ["C", 0.4996, 0.3382, 0.012], ["C", 0.6616, 0.6638, 0.0137], ["C", 0.827, 0.9983, 0.0149], ["C", 0.6618, 0.1684, 0.0134], ["C", 0.8315, 0.5015, 0.013], ["C", 0.9979, 0.8338, 0.0124], ["C", 0.9929, 0.3337, 0.0134], ["Si", 0.1667, 0.6679, 0.0552], ["Si", 0.3333, 0.0007, 0.0546], ["Si", 0.1653, 0.1662, 0.0546], ["Si", 0.333, 0.4991, 0.0547], ["Si", 0.4995, 0.8344, 0.0554], ["Si", 0.5006, 0.335, 0.0539], ["Si", 0.6656, 0.6651, 0.0547], ["Si", 0.8326, 0.9998, 0.0554], ["Si", 0.6656, 0.1673, 0.0545], ["Si", 0.8326, 0.4999, 0.0543], ["Si", 0.9998, 0.8335, 0.0541], ["Si", 0.9986, 0.3334, 0.0547], ["C", 0.1667, 0.5, 0.0683], ["C", 0.3333, 0.8333, 0.0683], ["C", 0.1667, 1.0, 0.0683], ["C", 0.3333, 0.3333, 0.0683], ["C", 0.5, 0.6667, 0.0683], ["C", 0.5, 0.1667, 0.0683], ["C", 0.6667, 0.5, 0.0683], ["C", 0.8333, 0.8333, 0.0683], ["C", 0.6667, 1.0, 0.0683], ["C", 0.8333, 0.3333, 0.0683], ["C", 0.0, 0.6667, 0.0683], ["C", 0.0, 0.1667, 0.0683], ["Si", 0.1667, 0.5, 0.1095], ["Si", 0.3333, 0.8333, 0.1095], ["Si", 0.1667, 1.0, 0.1095], ["Si", 0.3333, 0.3333, 0.1095], ["Si", 0.5, 0.6667, 0.1095], ["Si", 0.5, 0.1667, 0.1095], ["Si", 0.6667, 0.5, 0.1095], ["Si", 0.8333, 0.8333, 0.1095], ["Si", 0.6667, 1.0, 0.1095], ["Si", 0.8333, 0.3333, 0.1095], ["Si", 0.0, 0.6667, 0.1095], ["Si", 0.0, 0.1667, 0.1095], ["C", 0.1667, 0.6667, 0.1232], ["C", 0.3333, 0.0, 0.1232], ["C", 0.1667, 0.1667, 0.1232], ["C", 0.3333, 0.5, 0.1232], ["C", 0.5, 0.8333, 0.1232], ["C", 0.5, 0.3333, 0.1232], ["C", 0.6667, 0.6667, 0.1232], ["C", 0.8333, 0.0, 0.1232], ["C", 0.6667, 0.1667, 0.1232], ["C", 0.8333, 0.5, 0.1232], ["C", 0.0, 0.8333, 0.1232], ["C", 0.0, 0.3333, 0.1232], ["Si", 0.1667, 0.6667, 0.1642], ["Si", 0.3333, 0.0, 0.1642], ["Si", 0.1667, 0.1667, 0.1642], ["Si", 0.3333, 0.5, 0.1642], ["Si", 0.5, 0.8333, 0.1642], ["Si", 0.5, 0.3333, 0.1642], ["Si", 0.6667, 0.6667, 0.1642], ["Si", 0.8333, 0.0, 0.1642], ["Si", 0.6667, 0.1667, 0.1642], ["Si", 0.8333, 0.5, 0.1642], ["Si", 0.0, 0.8333, 0.1642], ["Si", 0.0, 0.3333, 0.1642], ["C", 1.0, 0.5, 0.1778], ["C", 0.1667, 0.8333, 0.1778], ["C", 0.0, 0.0, 0.1778], ["C", 0.1667, 0.3333, 0.1778], ["C", 0.3333, 0.6667, 0.1778], ["C", 0.3333, 0.1667, 0.1778], ["C", 0.5, 0.5, 0.1778], ["C", 0.6667, 0.8333, 0.1778], ["C", 0.5, 1.0, 0.1778], ["C", 0.6667, 0.3333, 0.1778], ["C", 0.8333, 0.6667, 0.1778], ["C", 0.8333, 0.1667, 0.1778], ["Si", 1.0, 0.5, 0.219], ["Si", 0.1667, 0.8333, 0.219], ["Si", 0.0, 0.0, 0.219], ["Si", 0.1667, 0.3333, 0.219], ["Si", 0.3333, 0.6667, 0.219], ["Si", 0.3333, 0.1667, 0.219], ["Si", 0.5, 0.5, 0.219], ["Si", 0.6667, 0.8333, 0.219], ["Si", 0.5, 1.0, 0.219], ["Si", 0.6667, 0.3333, 0.219], ["Si", 0.8333, 0.6667, 0.219], ["Si", 0.8333, 0.1667, 0.219], ["C", 0.1667, 0.6667, 0.2327], ["C", 0.3333, 0.0, 0.2327], ["C", 0.1667, 0.1667, 0.2327], ["C", 0.3333, 0.5, 0.2327], ["C", 0.5, 0.8333, 0.2327], ["C", 0.5, 0.3333, 0.2327], ["C", 0.6667, 0.6667, 0.2327], ["C", 0.8333, 0.0, 0.2327], ["C", 0.6667, 0.1667, 0.2327], ["C", 0.8333, 0.5, 0.2327], ["C", 0.0, 0.8333, 0.2327], ["C", 0.0, 0.3333, 0.2327], ["H", 0.1667, 0.6667, 0.2559], ["H", 0.3333, 0.0, 0.2559], ["H", 0.1667, 0.1667, 0.2559], ["H", 0.3333, 0.5, 0.2559], ["H", 0.5, 0.8333, 0.2559], ["H", 0.5, 0.3333, 0.2559], ["H", 0.6667, 0.6667, 0.2559], ["H", 0.8333, 0.0, 0.2559], ["H", 0.6667, 0.1667, 0.2559], ["H", 0.8333, 0.5, 0.2559], ["H", 0.0, 0.8333, 0.2559], ["H", 0.0, 0.3333, 0.2559], ["O", 0.3259, 0.1809, 0.9653], ["O", 0.4678, 0.2926, 0.9127], ["Y", 0.6703, 0.4938, 0.7887], ["Si", 0.6342, 0.2118, 0.7729], ["Y", 0.8356, 0.8219, 0.6588], ["Y", 0.3477, 0.4137, 0.6587], ["N", 0.8067, 0.235, 0.7669], ["O", 0.2311, 0.2064, 0.6895], ["Y", 0.124, 0.6369, 0.7892], ["Si", 0.6524, 0.6388, 0.8511], ["Y", 0.2689, 0.5516, 0.7242], ["O", 0.0555, 0.4948, 0.749], ["O", 0.3452, 0.6723, 0.9666], ["O", 0.6001, 0.9957, 0.8397], ["N", 0.5629, 0.5132, 0.6359], ["O", 0.1768, 0.9828, 0.7972], ["O", 0.8188, 0.663, 0.9636], ["O", 0.9964, 0.5097, 0.6318], ["N", 0.358, 0.6385, 0.7904], ["Y", 0.4125, 0.0365, 0.8134], ["Y", 0.9027, 0.8315, 0.7932], ["N", 0.6607, 0.5419, 0.8795], ["N", 0.6226, 0.3392, 0.7505], ["Si", 0.2424, 0.92, 0.8668], ["Si", 0.9912, 0.3315, 0.7655], ["Y", 0.665, 0.0102, 0.6613], ["O", 0.4879, 0.9863, 0.6331], ["O", 0.6383, 0.8132, 0.9672], ["O", 0.2939, 0.0866, 0.7427], ["O", 0.8122, 0.1446, 0.9655], ["N", 0.5013, 0.763, 0.9171], ["O", 0.0359, 0.3814, 0.8], ["Y", 0.1965, 0.6818, 0.9321], ["Y", 0.6589, 0.4946, 0.9315], ["Y", 0.7607, 0.9688, 0.9315], ["O", 0.8314, 0.1679, 0.6311], ["O", 0.0093, 0.9348, 0.7515], ["N", 0.5156, 0.0241, 0.7714], ["Y", 0.9893, 0.3321, 0.6604], ["Si", 0.3834, 0.5711, 0.8208], ["O", 0.4938, 0.0037, 0.9637], ["O", 0.9588, 0.9869, 0.9646], ["O", 0.9076, 0.624, 0.7895], ["O", 0.1685, 0.8329, 0.6315], ["N", 0.5152, 0.5262, 0.8267], ["Y", 0.1997, 0.0264, 0.6583], ["Y", 0.4389, 0.7898, 0.8723], ["O", 0.9264, 0.433, 0.8552], ["O", 0.8795, 0.0903, 0.8481], ["Y", 0.5609, 0.8296, 0.7747], ["O", 0.3478, 0.0919, 0.8588], ["O", 0.3008, 0.8801, 0.8974], ["O", 0.7691, 0.9007, 0.697], ["Y", 0.7666, 0.2866, 0.7172], ["Y", 0.1104, 0.4003, 0.8706], ["O", 0.0707, 0.2616, 0.747], ["Y", 0.96, 0.3313, 0.9405], ["O", 0.4756, 0.7701, 0.7301], ["O", 0.0252, 0.5283, 0.9654], ["N", 0.6775, 0.8535, 0.6346], ["Y", 0.2648, 0.2941, 0.9304], ["Y", 0.0041, 0.0774, 0.7137], ["Y", 0.0072, 0.6984, 0.7152], ["O", 0.8608, 0.8748, 0.9067], ["Y", 0.2058, 0.6773, 0.6549], ["O", 0.8666, 0.1784, 0.694], ["O", 0.1553, 0.4782, 0.9137], ["O", 0.7528, 0.917, 0.805], ["Y", 0.4445, 0.3299, 0.8662], ["Y", 0.3862, 0.0727, 0.9331], ["O", 0.1731, 0.0555, 0.9173], ["O", 0.9054, 0.4681, 0.6886], ["O", 0.1399, 0.3237, 0.9649], ["O", 0.9809, 0.6435, 0.9131], ["Y", 0.4328, 0.2739, 0.7188], ["O", 0.2009, 0.4874, 0.6808], ["N", 0.6187, 0.2667, 0.809], ["O", 0.776, 0.6295, 0.6932], ["O", 0.2812, 0.8363, 0.8416], ["O", 0.3419, 0.2088, 0.631], ["O", 0.1821, 0.8458, 0.9631], ["O", 0.652, 0.7979, 0.857], ["Y", 0.6435, 0.6904, 0.7185], ["O", 0.3536, 0.6478, 0.6311], ["O", 0.157, 0.3351, 0.6305], ["N", 0.4867, 0.5225, 0.9581], ["O", 0.0722, 0.867, 0.8662], ["Si", 0.7269, 0.9524, 0.8378], ["O", 0.227, 0.2808, 0.8792], ["Y", 0.39, 0.9321, 0.7275], ["Y", 0.8209, 0.2622, 0.823], ["Si", 0.4908, 0.6844, 0.9488], ["O", 0.6687, 0.3042, 0.6306], ["O", 0.8055, 0.6998, 0.8337], ["Y", 0.9975, 0.8418, 0.9367], ["O", 0.2268, 0.75, 0.699], ["O", 0.6753, 0.3424, 0.9619], ["O", 0.6941, 0.7032, 0.7653], ["O", 0.0387, 0.8914, 0.692], ["O", 0.5368, 0.1385, 0.7013], ["O", 0.4369, 0.4864, 0.7107], ["N", 0.0145, 0.9971, 0.6342], ["Si", 0.1692, 0.9559, 0.7619], ["Y", 0.9045, 0.62, 0.8691], ["N", 0.3065, 0.5768, 0.8516], ["Y", 0.0277, 0.0499, 0.8814], ["Y", 0.7618, 0.4973, 0.653], ["N", 0.1768, 0.8046, 0.7546], ["O", 0.9393, 0.1743, 0.9077]]}, "structure_after_r2scan": {"lattice_angstrom": [[9.228, 5.328, 0.0], [-9.228, 5.328, 0.0], [0.0, 0.0, 45.994]], "sites_fractional": [["Si", 0.0053, 0.5016, 0.5954], ["Si", 0.1689, 0.8304, 0.5949], ["Si", 0.0025, 0.9999, 0.5977], ["Si", 0.1716, 0.3341, 0.5953], ["Si", 0.3449, 0.6635, 0.5953], ["Si", 0.3361, 0.1742, 0.5966], ["Si", 0.5236, 0.5056, 0.5993], ["Si", 0.6688, 0.844, 0.5982], ["Si", 0.4947, 0.9947, 0.5972], ["Si", 0.6609, 0.3179, 0.5966], ["Si", 0.8353, 0.6706, 0.5884], ["Si", 0.8359, 0.1659, 0.5956], ["C", 0.1726, 0.6651, 0.5822], ["C", 0.3326, 0.0024, 0.583], ["C", 0.1677, 0.1668, 0.5822], ["C", 0.3441, 0.4973, 0.5829], ["C", 0.5012, 0.8341, 0.5818], ["C", 0.5058, 0.3339, 0.5825], ["C", 0.6708, 0.6748, 0.582], ["C", 0.8381, 0.0022, 0.5823], ["C", 0.6662, 0.1597, 0.582], ["C", 0.8323, 0.4974, 0.5841], ["C", 0.0046, 0.8337, 0.5812], ["C", 0.0028, 0.3351, 0.5823], ["Si", 0.1685, 0.6662, 0.5412], ["Si", 0.3335, 0.0007, 0.5417], ["Si", 0.1665, 0.1666, 0.5415], ["Si", 0.3362, 0.4989, 0.5418], ["Si", 0.5007, 0.8341, 0.5414], ["Si", 0.5001, 0.333, 0.5416], ["Si", 0.6662, 0.6687, 0.5407], ["Si", 0.834, 0.0006, 0.5417], ["Si", 0.6654, 0.1642, 0.5413], ["Si", 0.8325, 0.4991, 0.5406], ["Si", 0.001, 0.8343, 0.5402], ["Si", 0.001, 0.3334, 0.5412], ["C", 0.1667, 0.5, 0.5275], ["C", 0.3333, 0.8333, 0.5275], ["C", 0.1667, 1.0, 0.5275], ["C", 0.3333, 0.3333, 0.5275], ["C", 0.5, 0.6667, 0.5275], ["C", 0.5, 0.1667, 0.5275], ["C", 0.6667, 0.5, 0.5275], ["C", 0.8333, 0.8333, 0.5275], ["C", 0.6667, 1.0, 0.5275], ["C", 0.8333, 0.3333, 0.5275], ["C", 0.0, 0.6667, 0.5275], ["C", 0.0, 0.1667, 0.5275], ["Si", 0.1667, 0.5, 0.4863], ["Si", 0.3333, 0.8333, 0.4863], ["Si", 0.1667, 1.0, 0.4863], ["Si", 0.3333, 0.3333, 0.4863], ["Si", 0.5, 0.6667, 0.4863], ["Si", 0.5, 0.1667, 0.4863], ["Si", 0.6667, 0.5, 0.4863], ["Si", 0.8333, 0.8333, 0.4863], ["Si", 0.6667, 1.0, 0.4863], ["Si", 0.8333, 0.3333, 0.4863], ["Si", 0.0, 0.6667, 0.4863], ["Si", 0.0, 0.1667, 0.4863], ["C", 0.1667, 0.6667, 0.4726], ["C", 0.3333, 0.0, 0.4726], ["C", 0.1667, 0.1667, 0.4726], ["C", 0.3333, 0.5, 0.4726], ["C", 0.5, 0.8333, 0.4726], ["C", 0.5, 0.3333, 0.4726], ["C", 0.6667, 0.6667, 0.4726], ["C", 0.8333, 0.0, 0.4726], ["C", 0.6667, 0.1667, 0.4726], ["C", 0.8333, 0.5, 0.4726], ["C", 0.0, 0.8333, 0.4726], ["C", 0.0, 0.3333, 0.4726], ["Si", 0.1667, 0.6667, 0.4316], ["Si", 0.3333, 0.0, 0.4316], ["Si", 0.1667, 0.1667, 0.4316], ["Si", 0.3333, 0.5, 0.4316], ["Si", 0.5, 0.8333, 0.4316], ["Si", 0.5, 0.3333, 0.4316], ["Si", 0.6667, 0.6667, 0.4316], ["Si", 0.8333, 0.0, 0.4316], ["Si", 0.6667, 0.1667, 0.4316], ["Si", 0.8333, 0.5, 0.4316], ["Si", 0.0, 0.8333, 0.4316], ["Si", 0.0, 0.3333, 0.4316], ["C", 1.0, 0.5, 0.418], ["C", 0.1667, 0.8333, 0.418], ["C", 0.0, 0.0, 0.418], ["C", 0.1667, 0.3333, 0.418], ["C", 0.3333, 0.6667, 0.418], ["C", 0.3333, 0.1667, 0.418], ["C", 0.5, 0.5, 0.418], ["C", 0.6667, 0.8333, 0.418], ["C", 0.5, 1.0, 0.418], ["C", 0.6667, 0.3333, 0.418], ["C", 0.8333, 0.6667, 0.418], ["C", 0.8333, 0.1667, 0.418], ["Si", 1.0, 0.5, 0.3769], ["Si", 0.1667, 0.8333, 0.3769], ["Si", 0.0, 0.0, 0.3769], ["Si", 0.1667, 0.3333, 0.3769], ["Si", 0.3333, 0.6667, 0.3769], ["Si", 0.3333, 0.1667, 0.3769], ["Si", 0.5, 0.5, 0.3769], ["Si", 0.6667, 0.8333, 0.3769], ["Si", 0.5, 1.0, 0.3769], ["Si", 0.6667, 0.3333, 0.3769], ["Si", 0.8333, 0.6667, 0.3769], ["Si", 0.8333, 0.1667, 0.3769], ["C", 0.1667, 0.6667, 0.3631], ["C", 0.3333, 0.0, 0.3631], ["C", 0.1667, 0.1667, 0.3631], ["C", 0.3333, 0.5, 0.3631], ["C", 0.5, 0.8333, 0.3631], ["C", 0.5, 0.3333, 0.3631], ["C", 0.6667, 0.6667, 0.3631], ["C", 0.8333, 0.0, 0.3631], ["C", 0.6667, 0.1667, 0.3631], ["C", 0.8333, 0.5, 0.3631], ["C", 0.0, 0.8333, 0.3631], ["C", 0.0, 0.3333, 0.3631], ["H", 0.1667, 0.6667, 0.3399], ["H", 0.3333, 0.0, 0.3399], ["H", 0.1667, 0.1667, 0.3399], ["H", 0.3333, 0.5, 0.3399], ["H", 0.5, 0.8333, 0.3399], ["H", 0.5, 0.3333, 0.3399], ["H", 0.6667, 0.6667, 0.3399], ["H", 0.8333, 0.0, 0.3399], ["H", 0.6667, 0.1667, 0.3399], ["H", 0.8333, 0.5, 0.3399], ["H", 0.0, 0.8333, 0.3399], ["H", 0.0, 0.3333, 0.3399], ["Si", 0.0019, 0.5051, 0.0006], ["Si", 0.1698, 0.8366, 0.9996], ["Si", 0.9904, 0.9969, 0.9993], ["Si", 0.1581, 0.3299, 0.0002], ["Si", 0.3322, 0.6659, 0.0029], ["Si", 0.3291, 0.1681, 0.0006], ["Si", 0.4944, 0.4997, 0.9976], ["Si", 0.6607, 0.8289, 0.0032], ["Si", 0.4981, 0.0002, 0.9992], ["Si", 0.6665, 0.3329, 0.9978], ["Si", 0.8274, 0.6631, 0.9994], ["Si", 0.825, 0.1612, 0.0007], ["C", 0.1676, 0.67, 0.0142], ["C", 0.3324, 0.0021, 0.0135], ["C", 0.1599, 0.1641, 0.0134], ["C", 0.3284, 0.4961, 0.0136], ["C", 0.497, 0.834, 0.0149], ["C", 0.4993, 0.3354, 0.0121], ["C", 0.6621, 0.6626, 0.014], ["C", 0.8277, 0.9972, 0.0145], ["C", 0.6628, 0.1666, 0.0134], ["C", 0.8318, 0.4996, 0.013], ["C", 0.9981, 0.8319, 0.0121], ["C", 0.9938, 0.3322, 0.0135], ["Si", 0.1668, 0.6676, 0.0551], ["Si", 0.3333, 0.0003, 0.0546], ["Si", 0.1651, 0.1659, 0.0545], ["Si", 0.3328, 0.4986, 0.0547], ["Si", 0.4995, 0.8341, 0.0554], ["Si", 0.5005, 0.3344, 0.0539], ["Si", 0.6655, 0.6649, 0.0548], ["Si", 0.8326, 0.9996, 0.0552], ["Si", 0.6657, 0.1669, 0.0544], ["Si", 0.8327, 0.4995, 0.0543], ["Si", 0.9999, 0.8331, 0.0541], ["Si", 0.9985, 0.333, 0.0547], ["C", 0.1667, 0.5, 0.0683], ["C", 0.3333, 0.8333, 0.0683], ["C", 0.1667, 1.0, 0.0683], ["C", 0.3333, 0.3333, 0.0683], ["C", 0.5, 0.6667, 0.0683], ["C", 0.5, 0.1667, 0.0683], ["C", 0.6667, 0.5, 0.0683], ["C", 0.8333, 0.8333, 0.0683], ["C", 0.6667, 1.0, 0.0683], ["C", 0.8333, 0.3333, 0.0683], ["C", 0.0, 0.6667, 0.0683], ["C", 0.0, 0.1667, 0.0683], ["Si", 0.1667, 0.5, 0.1095], ["Si", 0.3333, 0.8333, 0.1095], ["Si", 0.1667, 1.0, 0.1095], ["Si", 0.3333, 0.3333, 0.1095], ["Si", 0.5, 0.6667, 0.1095], ["Si", 0.5, 0.1667, 0.1095], ["Si", 0.6667, 0.5, 0.1095], ["Si", 0.8333, 0.8333, 0.1095], ["Si", 0.6667, 1.0, 0.1095], ["Si", 0.8333, 0.3333, 0.1095], ["Si", 0.0, 0.6667, 0.1095], ["Si", 0.0, 0.1667, 0.1095], ["C", 0.1667, 0.6667, 0.1232], ["C", 0.3333, 0.0, 0.1232], ["C", 0.1667, 0.1667, 0.1232], ["C", 0.3333, 0.5, 0.1232], ["C", 0.5, 0.8333, 0.1232], ["C", 0.5, 0.3333, 0.1232], ["C", 0.6667, 0.6667, 0.1232], ["C", 0.8333, 0.0, 0.1232], ["C", 0.6667, 0.1667, 0.1232], ["C", 0.8333, 0.5, 0.1232], ["C", 0.0, 0.8333, 0.1232], ["C", 0.0, 0.3333, 0.1232], ["Si", 0.1667, 0.6667, 0.1642], ["Si", 0.3333, 0.0, 0.1642], ["Si", 0.1667, 0.1667, 0.1642], ["Si", 0.3333, 0.5, 0.1642], ["Si", 0.5, 0.8333, 0.1642], ["Si", 0.5, 0.3333, 0.1642], ["Si", 0.6667, 0.6667, 0.1642], ["Si", 0.8333, 0.0, 0.1642], ["Si", 0.6667, 0.1667, 0.1642], ["Si", 0.8333, 0.5, 0.1642], ["Si", 0.0, 0.8333, 0.1642], ["Si", 0.0, 0.3333, 0.1642], ["C", 1.0, 0.5, 0.1778], ["C", 0.1667, 0.8333, 0.1778], ["C", 0.0, 0.0, 0.1778], ["C", 0.1667, 0.3333, 0.1778], ["C", 0.3333, 0.6667, 0.1778], ["C", 0.3333, 0.1667, 0.1778], ["C", 0.5, 0.5, 0.1778], ["C", 0.6667, 0.8333, 0.1778], ["C", 0.5, 1.0, 0.1778], ["C", 0.6667, 0.3333, 0.1778], ["C", 0.8333, 0.6667, 0.1778], ["C", 0.8333, 0.1667, 0.1778], ["Si", 1.0, 0.5, 0.219], ["Si", 0.1667, 0.8333, 0.219], ["Si", 0.0, 0.0, 0.219], ["Si", 0.1667, 0.3333, 0.219], ["Si", 0.3333, 0.6667, 0.219], ["Si", 0.3333, 0.1667, 0.219], ["Si", 0.5, 0.5, 0.219], ["Si", 0.6667, 0.8333, 0.219], ["Si", 0.5, 1.0, 0.219], ["Si", 0.6667, 0.3333, 0.219], ["Si", 0.8333, 0.6667, 0.219], ["Si", 0.8333, 0.1667, 0.219], ["C", 0.1667, 0.6667, 0.2327], ["C", 0.3333, 0.0, 0.2327], ["C", 0.1667, 0.1667, 0.2327], ["C", 0.3333, 0.5, 0.2327], ["C", 0.5, 0.8333, 0.2327], ["C", 0.5, 0.3333, 0.2327], ["C", 0.6667, 0.6667, 0.2327], ["C", 0.8333, 0.0, 0.2327], ["C", 0.6667, 0.1667, 0.2327], ["C", 0.8333, 0.5, 0.2327], ["C", 0.0, 0.8333, 0.2327], ["C", 0.0, 0.3333, 0.2327], ["H", 0.1667, 0.6667, 0.2559], ["H", 0.3333, 0.0, 0.2559], ["H", 0.1667, 0.1667, 0.2559], ["H", 0.3333, 0.5, 0.2559], ["H", 0.5, 0.8333, 0.2559], ["H", 0.5, 0.3333, 0.2559], ["H", 0.6667, 0.6667, 0.2559], ["H", 0.8333, 0.0, 0.2559], ["H", 0.6667, 0.1667, 0.2559], ["H", 0.8333, 0.5, 0.2559], ["H", 0.0, 0.8333, 0.2559], ["H", 0.0, 0.3333, 0.2559], ["O", 0.3231, 0.1732, 0.9653], ["O", 0.4639, 0.2814, 0.9131], ["Y", 0.673, 0.4627, 0.7882], ["Si", 0.6414, 0.1787, 0.7726], ["Y", 0.8153, 0.8184, 0.6586], ["Y", 0.3576, 0.3961, 0.6593], ["N", 0.8143, 0.2017, 0.7676], ["O", 0.2369, 0.1907, 0.6904], ["Y", 0.1241, 0.6107, 0.7867], ["Si", 0.6546, 0.6121, 0.8497], ["Y", 0.2732, 0.4902, 0.7288], ["O", 0.0529, 0.4538, 0.7493], ["O", 0.3486, 0.6694, 0.9666], ["O", 0.5994, 0.9662, 0.8388], ["N", 0.5816, 0.5229, 0.6356], ["O", 0.1797, 0.94, 0.7953], ["O", 0.8167, 0.6575, 0.9637], ["O", 1.0, 0.5067, 0.6318], ["N", 0.3557, 0.6021, 0.7888], ["Y", 0.4192, 0.0086, 0.8133], ["Y", 0.9052, 0.8024, 0.7913], ["N", 0.6653, 0.5219, 0.879], ["N", 0.6308, 0.308, 0.7504], ["Si", 0.2459, 0.9039, 0.8671], ["Si", 0.9974, 0.2987, 0.768], ["Y", 0.6595, 0.029, 0.6598], ["O", 0.4802, 0.9888, 0.6324], ["O", 0.6387, 0.8102, 0.9673], ["O", 0.3053, 0.056, 0.742], ["O", 0.8168, 0.1467, 0.9651], ["N", 0.5038, 0.7499, 0.9168], ["O", 0.04, 0.3556, 0.802], ["Y", 0.2015, 0.6764, 0.9325], ["Y", 0.6559, 0.4865, 0.932], ["Y", 0.7734, 0.9666, 0.9329], ["O", 0.8393, 0.1767, 0.6313], ["O", 0.018, 0.8964, 0.749], ["N", 0.5205, 0.9924, 0.7711], ["Y", 0.0062, 0.3318, 0.6607], ["Si", 0.3848, 0.5439, 0.8202], ["O", 0.4954, 0.9989, 0.9639], ["O", 0.9612, 0.9826, 0.9642], ["O", 0.9105, 0.5963, 0.7878], ["O", 0.1586, 0.815, 0.6304], ["N", 0.5163, 0.4974, 0.8258], ["Y", 0.1951, 0.0031, 0.6585], ["Y", 0.4415, 0.7682, 0.8724], ["O", 0.924, 0.4106, 0.8562], ["O", 0.8763, 0.0617, 0.8479], ["Y", 0.5593, 0.7967, 0.7741], ["O", 0.353, 0.0746, 0.858], ["O", 0.3034, 0.8682, 0.898], ["O", 0.7601, 0.8895, 0.6997], ["Y", 0.8001, 0.2929, 0.7195], ["Y", 0.1146, 0.3867, 0.8703], ["O", 0.0902, 0.2379, 0.7507], ["Y", 0.9626, 0.331, 0.9395], ["O", 0.4609, 0.7249, 0.7302], ["O", 0.0267, 0.523, 0.9653], ["N", 0.6693, 0.8634, 0.6344], ["Y", 0.2574, 0.278, 0.9307], ["Y", 0.004, 0.061, 0.7135], ["Y", 0.0154, 0.7118, 0.7118], ["O", 0.861, 0.8629, 0.9071], ["Y", 0.2118, 0.6742, 0.6561], ["O", 0.8931, 0.1828, 0.695], ["O", 0.1595, 0.4745, 0.9125], ["O", 0.7552, 0.8891, 0.804], ["Y", 0.4422, 0.31, 0.8667], ["Y", 0.3835, 0.0618, 0.9339], ["O", 0.1712, 0.0409, 0.9173], ["O", 0.9254, 0.4744, 0.6885], ["O", 0.1406, 0.3219, 0.9646], ["O", 0.9838, 0.6328, 0.9132], ["Y", 0.4469, 0.2407, 0.7172], ["O", 0.2188, 0.4885, 0.6839], ["N", 0.6245, 0.2369, 0.8082], ["O", 0.7807, 0.6217, 0.691], ["O", 0.2834, 0.8148, 0.8429], ["O", 0.3385, 0.1983, 0.632], ["O", 0.1841, 0.8413, 0.9631], ["O", 0.6506, 0.7686, 0.8553], ["Y", 0.6444, 0.6699, 0.7178], ["O", 0.355, 0.6521, 0.6303], ["O", 0.17, 0.3382, 0.631], ["N", 0.4879, 0.5173, 0.9587], ["O", 0.0758, 0.8533, 0.8658], ["Si", 0.7267, 0.9235, 0.8366], ["O", 0.2245, 0.2619, 0.8787], ["Y", 0.4031, 0.9055, 0.7253], ["Y", 0.8225, 0.2371, 0.8243], ["Si", 0.4931, 0.6779, 0.9493], ["O", 0.6661, 0.2993, 0.6318], ["O", 0.8066, 0.6716, 0.8319], ["Y", 0.9963, 0.8285, 0.9372], ["O", 0.2365, 0.8211, 0.6901], ["O", 0.674, 0.3381, 0.9621], ["O", 0.6973, 0.6753, 0.7643], ["O", 0.0188, 0.8904, 0.69], ["O", 0.5668, 0.1224, 0.7006], ["O", 0.4495, 0.4531, 0.7115], ["N", 0.0053, 0.9771, 0.6337], ["Si", 0.1788, 0.9208, 0.76], ["Y", 0.9091, 0.6029, 0.8693], ["N", 0.314, 0.5563, 0.8511], ["Y", 0.0281, 0.0329, 0.8812], ["Y", 0.7813, 0.4964, 0.6518], ["N", 0.186, 0.7707, 0.7506], ["O", 0.9496, 0.168, 0.908]]}, "definitions": "The barrier for holes is the channel's valence edge less the insulator's, and that for electrons is the insulator's conduction edge less the channel's. By our own rule, the glass's valence edge passes over one filled level for every 20 anions, which in oxides usually puts it 0.2 to 0.7 eV under the highest, and with nitrogen can put it further. Its conduction edge passes over up to as many empty levels that are spread over fewer than ten atoms.", "run_times": ["r²SCAN and HSE06 on the channel's crystal (8 atoms): 8 s on 16 vCPUs (Intel Xeon).", "melt, quench and vibrations of the glass with PET-MAD, 6 runs (103 atoms): 1,807 to 1,967 s each on 4 vCPUs (AMD EPYC).", "r²SCAN relaxation of the glass in the DFT code, 6 runs (103 atoms): 127 to 944 s each on 16 vCPUs (AMD EPYC).", "levels of the glass in the DFT code, once with HSE06 and twice with dielectric-dependent PBE0, 6 runs (103 atoms): 191 to 535 s each on 16 vCPUs (AMD EPYC, Intel Xeon).", "melt and quench of the insulator on the channel with PET-MAD, 10 runs (277 atoms): 583 to 3,719 s each on 16 vCPUs (AMD EPYC, Intel Xeon).", "r²SCAN relaxation of the stack in the DFT code, 10 runs (373 atoms): 190 to 739 s each on 16 vCPUs (AMD EPYC, Intel Xeon)."]}